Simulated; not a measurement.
{"formula": "Ce3Pu2O9", "space_group": "I-4m2", "property": "magnetic ground state among collinear orders", "method": {"name": "r²SCAN+U (U = 1 eV on Ce and 1 eV on Pu)", "program": "dft", "known_error": "Our tests don't give its error for the magnetic order of a compound of Np or Pu, and it can choose the wrong order, or give one to a crystal that really has none. Its competing phases and elements may have used any of our builds. Put on one zero, their energies agreed within 0.13 meV per atom in nine of ten, but about one magnetic run in fifty ended in another state."}, "notes": ["The moments are spins alone, and a site's is that within a sphere whose radius is about 0.4 of its atom's shortest bond.", "A label such as Ce1 counts that element's sites, in the structure's order.", "The values with spin–orbit coupling rest on a further run, with no atom moved and the spins started along c. All the others leave it out. A small change in an actinide's spin doesn't show that the coupling matters little.", "The polarisation is averaged over about 0.1 eV.", "The moments on plutonium are the spins alone, without the orbital moment, which opposes the spin and is usually as large or larger. The real moments on plutonium, and their order, may be quite different, or they may vanish. With five 5f electrons plutonium's real moment is about 1 μB at most, and with six it is zero, so a larger spin here doesn't mean a larger real moment."], "caution": "Some of these results are doubtful; see the notes after them.", "structure": {"cell": {"a": 3.874, "c": 27.298}, "sites": [["Ce", "2a", 0, 0, 0], ["Ce", "4e", 0, 0, 0.4014], ["Pu", "4e", 0, 0, 0.1955], ["O", "2c", 0, 0.5, 0.25], ["O", "4f", 0, 0.5, 0.0473], ["O", "4f", 0, 0.5, 0.1472], ["O", "4f", 0, 0.5, 0.5525], ["O", "4f", 0, 0.5, 0.656]], "relaxed_in": "r²SCAN+U (U = 1 eV on Ce and 1 eV on Pu)", "starting_structure": "a calculated one from the Alexandria database"}, "values": {"magnetic_order": "ferromagnetic", "kind_of_order_is_decided_in_this_method": false, "net_moment_μB_per_formula_unit": 10.0, "magnetisation_T": 0.57, "site_moments_μB": {"Ce1": 0.06, "Ce2": 0.25, "Pu": 4.02, "O1": -0.04, "O3": -0.04, "O5": -0.06}, "spin_polarisation_at_fermi_level_percent": 100, "whole_band_gap_of_the_insulating_spin_eV": 2.63, "with_spin_orbit": {"sizes_of_spin_moments_μB": {"Ce": {"from": 0.05, "to": 0.26}, "Pu": 3.82}, "net_spin_moment_μB_per_formula_unit": 9.63}, "without_it_on_the_same_k_points": {"sizes_of_spin_moments_μB": {"Ce": {"from": 0.06, "to": 0.25}, "Pu": 4.02}, "net_spin_moment_μB_per_formula_unit": 10.0}, "list_of_orders": [{"order": "parallel spins", "energy_meV_per_magnetic_atom": 0}, {"order": "spins opposed in none of the Pu–Pu pairs at 3.87 Å, none at 4.05 Å and all at 10.67 Å", "energy_meV_per_magnetic_atom": 0.4}, {"order": "spins opposed in none of the Pu–Pu pairs at 3.87 Å, all at 4.05 Å and none at 10.67 Å", "energy_meV_per_magnetic_atom": 14.0}, {"order": "spins opposed in none of the Pu–Pu pairs at 3.87 Å, all at 4.05 Å and all at 10.67 Å", "energy_meV_per_magnetic_atom": 14.5}, {"order": "spins opposed in all of the Pu–Pu pairs at 3.87 Å, half at 4.05 Å and all at 10.67 Å", "energy_meV_per_magnetic_atom": 44}]}, "ground_state": {"method": "r²SCAN+U", "program": "dft", "energy_above_hull_meV_per_atom": 76}, "notes_on_the_results": {"notes": ["By their coarse meshes of k-points, the list's energies can be several meV off.", "Another structure of this formula, one built by analogy in space group Cm, lies 45 meV per atom below the crystal.", "The magnetic order is undecided, since the lowest states are too close to rank with confidence. One of them has opposed spins and no net moment, and the values are for another.", "This is the lowest state found from 13 collinear starts. The list's distances and energies, per Pu, are from rougher runs with fewer k-points, on the structure relaxed from parallel spins. With the two compared states relaxed and with the full k-points, the best other state lies 0.5 meV per Pu higher. The list leaves out further states, from +15.5 up.", "An order of the f orbitals shifts atoms by up to 0.02 Å, which is averaged out in the structure that is given.", "The electrons with a U may settle in several states, and this is the lowest that a search found in this cell. The orbitals with a U have less symmetry than the starting structure, and the atoms were free to follow. A run that starts from free atoms' orbitals, with high parallel spins, ends instead in another metallic state. That lies 2 meV per atom above the lowest state that a search of the orbitals finds, with both on a starting guess that a learned potential had relaxed and DFT hadn't.", "It is a half-metal, with its gap in the minority spin.", "The crystal comes out as a metal with its U, which suits insulators: a U favours moments, and an order of charges or orbitals that would open a gap can be missed."]}}